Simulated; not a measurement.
{"formula": "Na2ZnSi2O6", "space_group": "C2/c", "property": "refractive index and optical absorption", "method": {"name": "r²SCAN by independent particles, moved to HSE06's gap, without excitons, local fields, phonons or spin–orbit coupling", "program": "dft", "known_error": "In our tests on 54 crystals with direct gaps over 1.2 eV, it missed the refractive index measured below the gap by 3% on average, while Abbe numbers were about a quarter too high, and absorption near the edge was often only half the measured."}, "notes": ["The remaining notes are on the crystal's structure and ground state.", "A real form can lie above another if it is made at high pressure or temperature. DFT can also misrank two forms, as r²SCAN puts rutile above anatase, and hcp Co above bcc.", "The gap in r²SCAN is typically 20 to 30% too narrow, by our tests."], "structure": {"cell": {"a": 6.135, "b": 9.523, "c": 9.905, "beta": 92.62}, "sites": [["Na", "8f", 0.0643, 0.3237, 0.1052], ["Zn", "4e", 0, 0.7297, 0.25], ["Si", "8f", 0.1523, 0.0145, 0.1384], ["O", "4a", 0, 0, 0], ["O", "4e", 0, 0.0922, 0.25], ["O", "8f", 0.151, 0.3791, 0.8911], ["O", "8f", 0.2282, 0.1378, 0.6925]], "relaxed_in": "r²SCAN", "starting_structure": "a calculated one from the Materials Project"}, "values": {"refractive_index_at_long_wavelengths": 1.55, "electronic_permittivity": 2.39, "refractive_index_at_589_nm": 1.56, "refractive_index_at_589_nm_by_polarisation": {"at 27° from c": 1.55, "at 29° from a": 1.56, "along b": 1.57}, "birefringence_at_long_wavelengths": 0.022, "birefringence_at_589_nm": 0.022, "abbe_number": 63, "onset_of_direct_absorption_at_1_per_μm_eV": 5.84, "onset_above_band_gap_eV": 0.31, "onset_of_direct_absorption_at_10_per_μm_eV": 7.07, "direct_absorption_at_589_nm_per_μm": 0, "efficiency_of_an_ideal_solar_cell_0.5_μm_thick_by_direct_absorption_percent": 0.0}, "ground_state": {"method": "r²SCAN", "program": "dft", "energy_above_hull_meV_per_atom": 13, "magnetic_order": "none"}, "notes_on_the_results": {"notes": ["Every transition is moved up by 1.24 eV, which makes the least direct gap 5.53 eV, as in HSE06. That is also its band gap.", "The transition across r²SCAN's least direct gap, at Γ, is weak: its Kane energy 2|p|²/m is 0.54 eV, as a mean over polarisations. The first transition at that point whose mean Kane energy is 1 eV or more lies 0.84 eV higher.", "Direct absorption that is under 1 per μm, but can still matter in a thick piece, begins at the least direct gap of 5.53 eV.", "Some polarisation reaches 1 per μm at 5.57 eV, and at 6.34 eV all of them do, a spread of 0.77 eV. The first polarisation lies at 3° from c and the last nearly perpendicular to the bc plane, 89° apart.", "Up to 13 eV, the mean ε₂, smoothed, has a peak of 2.5 at 12.0 eV.", "The onsets share the error of HSE06's gap. In our tests on crystals other than halides to which it gave 4 to 6 eV, HSE06 missed 14 measured band gaps by 0.4 eV on average, nearly always too narrow, and 28 edges of absorption by as much, either way.", "The remaining notes are on the crystal's structure and ground state.", "The crystal lies 13 meV per atom above another structure of this formula, a measured one (COD 1527135) in space group Fdd2."]}, "run_times": {"this_property": ["HSE06 single point with band energies (22 atoms, 18 k-points, bands at 5 k-points): 19 s on 16 vCPUs (AMD EPYC).", "r²SCAN single point with independent-particle optics, 2 runs (22 atoms, 60 k-points): 26 s (1 k-point for the optics, 38 empty bands) and 7.5 min (64 empty bands) on 4 vCPUs (AMD EPYC).", "Together these used 37 vCPU-minutes."]}}